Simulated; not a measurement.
{"material": "amorphous SiO₂/largely crystalline HfO₂ with an oxide layer of 75% Ca and 25% P", "family": "dipole layers between amorphous silica and largely crystalline hafnia", "design": {"dopant": "P", "codopant": "Ca", "share": 75}, "added_cations_1e14_per_cm2": {"Ca": 5.44, "P": 1.81}, "method": "Learned potentials made this structure. NEP89 quenched the two films, and PET-MAD relaxed them, and then, with every mass set to 25 u, melted the middle of the stack at 5000 K, held it at 3200 K for 4.5 ps, cooled it to 1400 K in 9 ps and then to 100 K, and relaxed it. r²SCAN at 500 eV (PAW, Γ point, dipole correction) then relaxed it for up to 12 steps, towards 0.12 eV/Å. Atoms tagged 0 stayed where the potentials put them, and those tagged 2 moved as one body. The undoped stacks' and crystalline oxides' values were calculated beforehand in the DFT code, with the same PAW files. A threshold shift is the vacuum step of a blank, which is the same stack with a layer of HfO₂, less this stack's. In trials with P alone, no chain of bonds joined the silica to the hafnia in 3 of 16 cells. The shift of such a cell is that of two separate faces with the oxide between them, and not of a bonded gate stack.", "check_against_measurements": "This method missed its check: for six elements, differences between mean shifts were 0.32 V off, where 0.25 was allowed and predicting no change gives 0.44. That supports a large change's direction, and not its size. The other quantities are unchecked. No measured shift was compared for Ca. No measured shift was compared for P.", "limits": "There is no silicon channel, gate metal or fixed charge, and the layer was put at the interface by hand. The potentials have no explicit long-range electrostatics. PET-MAD's energies favour large dipoles more than r²SCAN's do, so it probably exaggerates differences between layers. The slab's free faces can set its gap. The melt's height is fixed by an assumed volume for each oxide, which the added thickness mostly repeats.", "note": "This is one small glass. Its step scatters from glass to glass by 0.6 to 1.2 V, depending on the layer, so only the mean of many is a prediction. A state's shares are as the DFT code divides it among the atoms, and another division would give other shares.", "zero_of_the_shifts": "The blank only adds HfO₂ to HfO₂, which should shift nothing, yet its vacuum step lies 0.26 ± 0.05 V from that of the stack with no layer, for an unknown cause. So the zero of these shifts is unsure by about that much, and those from the blank were mostly more negative than the measured ones.", "threshold_shift_of_all_cells_V": {"mean": -0.69, "standard_error": 0.088, "cells": 128, "mean_from_the_stack_with_no_layer": -0.425}, "r2SCAN": {"vacuum_step_hafnia_less_silica_eV": -2.338, "slab_gap_eV": 3.162, "highest_filled_state_shares": {"O": 0.94, "Si": 0.05, "Hf": 0.0, "P": 0.0, "Ca": 0.02}, "lowest_empty_state_shares": {"O": 0.41, "Si": 0.0, "Hf": 0.59, "P": 0.0, "Ca": 0.0}, "threshold_shift_V": 1.791, "largest_force_left_eV_per_angstrom": 0.289, "dopants": {"Ca": {"effective_coordination_number": 4.42, "oxygen_bond_angstrom": 2.344, "share_of_its_oxygens_on_Si": 0.52, "share_of_its_oxygens_on_Hf": 0.35}, "P": {"effective_coordination_number": 3.93, "oxygen_bond_angstrom": 1.549, "share_of_its_oxygens_on_Si": 0.12, "share_of_its_oxygens_on_Hf": 0.5}}, "Si_O_Si_bridges": 44, "oxygens_on_one_Si": 8, "O_O_bonds": 0}, "structure_from_the_learned_potentials": {"cell_angstrom": [10.5, 10.5, 29.0], "elements": "O O Si Si O O O O O Si O O O Si Si Si O O Si O Si O O Si O Si O Si O O O O O O O Si Si O Si O Si Si Si O O O Si Si O Si O O O O Si O O Si O O O O O O Si O O O O O Si O Hf O O O O Hf Hf Hf O O O O O Hf O Hf O Hf O O O O Hf Hf O O Hf O O O Hf Hf Hf O O O O Hf O O Hf O O Hf Hf O O O O O O O O Hf O Hf O O O O Hf O O O Hf Hf O Hf O O Hf O P Ca Ca O O O P Ca O O Ca O Ca O O O O O Ca", "tags": "0101110001010011111010110011101101100000001000010100000110111011010100112212122211112121211122221212111212221122211211221221111211121221222112121111111111111111111", "positions_angstrom": [[4.548, 9.423, 6.198], [9.814, 3.435, 9.308], [1.286, 8.733, 8.807], [0.501, 2.382, 9.708], [5.48, 3.251, 12.431], [2.919, 3.875, 12.474], [8.358, 1.677, 8.368], [8.595, 7.397, 7.661], [8.01, 4.345, 7.473], [4.328, 5.702, 10.054], [7.079, 8.586, 5.708], [0.158, 1.322, 10.898], [4.397, 6.359, 8.585], [4.321, 5.8, 7.088], [8.225, 9.248, 11.275], [3.967, 2.572, 12.412], [8.72, 8.837, 9.755], [9.226, 6.11, 12.928], [0.359, 6.036, 12.984], [0.946, 1.65, 8.35], [9.335, 7.458, 9.108], [2.76, 8.645, 8.119], [5.979, 1.603, 9.591], [6.257, 4.589, 13.046], [8.089, 6.135, 5.482], [7.242, 4.876, 6.129], [0.344, 8.801, 14.752], [4.581, 2.481, 9.589], [3.857, 1.9, 10.931], [6.336, 0.711, 5.226], [4.967, 6.664, 11.116], [2.739, 5.615, 10.428], [6.229, 2.314, 7.265], [7.62, 7.84, 11.94], [5.249, 5.587, 13.809], [0.662, 1.818, 6.739], [0.393, 9.435, 6.132], [3.767, 2.085, 8.2], [6.037, 2.273, 5.668], [2.039, 2.406, 6.163], [8.977, 3.139, 7.937], [6.831, 1.205, 8.266], [0.529, 10.307, 11.383], [0.237, 0.528, 5.833], [6.647, 10.227, 7.645], [4.456, 2.57, 5.527], [3.451, 2.866, 6.782], [1.347, 8.745, 13.551], [1.895, 8.942, 5.69], [2.017, 4.444, 11.212], [9.952, 2.892, 6.654], [6.951, 3.549, 5.156], [3.434, 4.455, 7.065], [9.718, 8.455, 5.539], [8.378, 7.651, 6.074], [4.789, 4.093, 9.789], [1.745, 3.254, 10.185], [3.227, 8.516, 6.545], [9.672, 9.626, 11.938], [0.625, 4.956, 11.801], [1.504, 10.11, 12.661], [3.613, 6.975, 6.218], [7.466, 3.911, 13.832], [7.048, 5.248, 11.749], [6.135, 9.835, 6.148], [8.897, 6.305, 10.182], [0.512, 7.299, 8.984], [1.088, 7.432, 12.603], [0.296, 9.447, 7.745], [5.799, 5.492, 6.522], [8.208, 6.33, 11.65], [1.296, 9.562, 10.171], [1.564, 0.078, 22.314], [5.399, 8.832, 21.835], [1.597, 5.32, 18.155], [0.196, 0.082, 23.787], [1.309, 7.129, 20.091], [9.401, 1.828, 23.414], [1.564, 7.078, 22.313], [9.401, 8.827, 23.417], [4.98, 8.744, 15.311], [6.552, 1.489, 15.012], [4.032, 0.107, 20.03], [9.116, 5.372, 18.05], [5.444, 7.081, 23.793], [7.865, 7.075, 18.573], [8.256, 0.078, 23.842], [5.325, 5.271, 19.756], [2.676, 1.828, 22.03], [0.03, 5.297, 19.631], [6.52, 1.789, 18.245], [9.279, 10.498, 19.991], [0.197, 7.081, 23.787], [8.256, 3.579, 23.841], [4.149, 8.827, 23.418], [6.813, 7.078, 22.319], [8.026, 3.042, 16.421], [0.149, 5.334, 21.83], [2.624, 0.023, 18.535], [7.924, 1.829, 22.031], [1.313, 3.526, 20.077], [1.238, 1.683, 18.073], [7.896, 3.554, 18.471], [1.564, 3.578, 22.313], [5.199, 8.826, 19.716], [8.256, 7.078, 23.844], [5.445, 0.08, 23.792], [7.925, 5.329, 22.03], [3.156, 3.611, 16.297], [5.151, 1.823, 19.663], [7.927, 8.828, 22.031], [5.445, 3.58, 23.793], [4.148, 5.328, 23.419], [0.793, 5.393, 14.385], [4.036, 6.764, 19.499], [4.149, 1.827, 23.42], [7.826, 0.076, 18.539], [6.55, 7.08, 20.198], [0.15, 8.833, 21.83], [5.398, 5.333, 21.836], [4.084, 3.716, 19.39], [0.196, 3.58, 23.785], [3.004, 3.579, 23.841], [6.593, 8.783, 18.281], [9.016, 1.817, 18.407], [10.466, 1.84, 19.744], [6.564, 3.539, 20.17], [6.814, 0.077, 22.32], [6.518, 0.062, 20.171], [9.066, 8.78, 18.063], [6.595, 5.364, 18.217], [3.004, 0.078, 23.842], [2.467, 7.221, 18.314], [0.149, 1.833, 21.828], [2.678, 8.829, 22.027], [1.317, 0.074, 20.158], [9.4, 5.328, 23.415], [6.812, 3.579, 22.319], [5.398, 1.834, 21.835], [2.524, 3.358, 18.095], [9.279, 7.05, 19.981], [3.003, 7.078, 23.84], [10.388, 8.813, 19.724], [2.676, 5.329, 22.029], [3.503, 8.696, 15.541], [3.09, 5.175, 14.736], [9.313, 4.217, 14.839], [2.925, 8.472, 14.062], [1.2, 8.913, 18.128], [9.04, 1.774, 14.56], [7.934, 1.681, 15.625], [4.357, 1.521, 15.701], [9.313, 3.675, 19.952], [3.792, 1.621, 13.637], [5.322, 7.753, 12.916], [8.233, 0.406, 16.479], [7.27, 1.716, 12.772], [7.172, 10.367, 11.589], [2.879, 9.99, 16.155], [3.802, 1.61, 18.034], [3.75, 8.856, 18.335], [2.997, 7.381, 16.272], [10.403, 10.005, 16.359]]}, "structure_after_r2SCAN": {"cell_angstrom": [10.5, 10.5, 29.0], "elements": "O O Si Si O O O O O Si O O O Si Si Si O O Si O Si O O Si O Si O Si O O O O O O O Si Si O Si O Si Si Si O O O Si Si O Si O O O O Si O O Si O O O O O O Si O O O O O Si O Hf O O O O Hf Hf Hf O O O O O Hf O Hf O Hf O O O O Hf Hf O O Hf O O O Hf Hf Hf O O O O Hf O O Hf O O Hf Hf O O O O O O O O Hf O Hf O O O O Hf O O O Hf Hf O Hf O O Hf O P Ca Ca O O O P Ca O O Ca O Ca O O O O O Ca", "tags": "0101110001010011111010110011101101100000001000010100000110111011010100112212122211112121211122221212111212221122211211221221111211121221222112121111111111111111111", "positions_angstrom": [[4.548, 9.423, 6.198], [9.842, 3.433, 9.304], [1.286, 8.733, 8.807], [0.585, 2.44, 9.7], [5.616, 3.304, 12.283], [2.979, 3.578, 12.616], [8.358, 1.677, 8.368], [8.595, 7.397, 7.661], [8.01, 4.345, 7.473], [4.599, 5.652, 10.029], [7.079, 8.586, 5.708], [0.349, 1.392, 10.937], [4.397, 6.359, 8.585], [4.321, 5.8, 7.088], [8.342, 9.224, 11.338], [4.2, 2.467, 12.383], [8.767, 8.805, 9.808], [9.486, 6.064, 12.982], [0.621, 6.026, 13.062], [0.946, 1.65, 8.35], [9.345, 7.439, 9.109], [2.76, 8.645, 8.119], [5.994, 1.538, 9.596], [6.38, 4.531, 13.096], [8.089, 6.135, 5.482], [7.242, 4.876, 6.129], [0.782, 8.825, 14.839], [4.637, 2.46, 9.544], [3.904, 1.904, 10.891], [6.336, 0.711, 5.226], [5.484, 6.602, 10.917], [3.143, 5.534, 10.797], [6.229, 2.314, 7.265], [7.877, 7.796, 12.065], [5.323, 5.562, 13.734], [0.662, 1.818, 6.739], [0.393, 9.435, 6.132], [3.767, 2.085, 8.2], [6.037, 2.273, 5.668], [2.039, 2.406, 6.163], [8.977, 3.139, 7.937], [6.831, 1.205, 8.266], [0.649, 10.353, 11.398], [0.237, 0.528, 5.833], [6.647, 10.227, 7.645], [4.456, 2.57, 5.527], [3.451, 2.866, 6.782], [1.658, 8.75, 13.55], [1.895, 8.942, 5.69], [2.232, 4.339, 11.32], [9.952, 2.892, 6.654], [6.951, 3.549, 5.156], [3.434, 4.455, 7.065], [9.718, 8.455, 5.539], [8.378, 7.651, 6.074], [4.963, 4.051, 9.666], [1.835, 3.363, 10.108], [3.227, 8.516, 6.545], [9.77, 9.723, 11.954], [0.866, 4.933, 11.889], [1.688, 10.104, 12.633], [3.613, 6.975, 6.218], [7.387, 3.76, 14.069], [7.358, 5.156, 11.94], [6.135, 9.835, 6.148], [8.982, 6.272, 10.203], [0.512, 7.299, 8.984], [1.314, 7.43, 12.65], [0.296, 9.447, 7.745], [5.799, 5.492, 6.522], [8.434, 6.295, 11.723], [1.331, 9.564, 10.167], [2.562, -0.26, 22.302], [6.397, 8.494, 21.822], [2.567, 5.034, 18.166], [1.194, -0.257, 23.774], [2.305, 6.813, 20.092], [10.4, 1.489, 23.402], [2.562, 6.74, 22.3], [10.4, 8.488, 23.404], [5.434, 8.665, 15.068], [7.08, 1.161, 15.29], [5.024, -0.227, 20.004], [10.094, 5.046, 18.074], [6.442, 6.742, 23.78], [8.864, 6.747, 18.554], [9.254, -0.261, 23.83], [6.323, 4.962, 19.733], [3.674, 1.49, 22.018], [1.005, 4.977, 19.619], [7.501, 1.468, 18.282], [10.237, 10.209, 19.979], [1.195, 6.742, 23.775], [9.254, 3.24, 23.829], [5.147, 8.488, 23.405], [7.811, 6.74, 22.306], [8.82, 2.746, 16.38], [1.147, 4.995, 21.817], [3.584, -0.288, 18.552], [8.922, 1.49, 22.018], [2.299, 3.2, 20.064], [2.184, 1.345, 18.082], [8.867, 3.227, 18.433], [2.562, 3.24, 22.301], [6.166, 8.483, 19.671], [9.254, 6.739, 23.831], [6.443, -0.259, 23.779], [8.923, 4.991, 22.017], [3.796, 3.302, 16.26], [6.12, 1.514, 19.654], [8.925, 8.489, 22.018], [6.443, 3.241, 23.781], [5.146, 4.989, 23.407], [1.05, 5.358, 14.45], [5.041, 6.468, 19.437], [5.147, 1.488, 23.407], [8.766, -0.245, 18.503], [7.556, 6.75, 20.18], [1.148, 8.494, 21.818], [6.396, 4.994, 21.823], [5.074, 3.423, 19.358], [1.194, 3.241, 23.773], [4.002, 3.24, 23.829], [7.541, 8.449, 18.241], [10.015, 1.478, 18.312], [11.409, 1.51, 19.73], [7.555, 3.228, 20.157], [7.812, -0.261, 22.307], [7.506, -0.288, 20.153], [10.017, 8.499, 18.089], [7.579, 5.041, 18.19], [4.002, -0.261, 23.829], [3.408, 6.941, 18.305], [1.147, 1.494, 21.816], [3.676, 8.49, 22.014], [2.294, -0.246, 20.175], [10.398, 4.989, 23.403], [7.811, 3.24, 22.306], [6.396, 1.495, 21.823], [3.447, 3.045, 18.134], [10.268, 6.725, 19.974], [4.001, 6.739, 23.828], [11.341, 8.506, 19.743], [3.674, 4.99, 22.016], [3.991, 8.551, 15.425], [3.35, 5.008, 14.815], [9.504, 3.996, 14.519], [3.262, 8.462, 14.007], [2.148, 8.604, 18.188], [9.306, 1.622, 14.278], [8.554, 1.394, 15.586], [4.883, 1.284, 15.649], [10.299, 3.322, 19.92], [4.447, 1.415, 13.531], [5.571, 7.727, 12.747], [9.084, 0.168, 16.381], [7.185, 1.525, 12.957], [7.184, 10.234, 11.655], [3.446, 9.813, 16.188], [4.74, 1.327, 18.037], [4.712, 8.557, 18.255], [3.589, 7.221, 16.175], [11.352, 9.958, 16.54]]}, "run_times": ["melt and quench of 2 cells with the learned potential PET-MAD, 64 runs (163 atoms): 2,156 to 5,299 s each on 4 vCPUs (AMD EPYC, Intel Xeon).", "r²SCAN relaxation, 128 runs (163 atoms): 114 to 1,486 s each on 16 vCPUs (AMD EPYC, Intel Xeon).", "HSE06 single point, 4 runs (163 atoms): 415 to 686 s each on 16 vCPUs (AMD EPYC, Intel Xeon)."]}